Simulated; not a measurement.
{"formula": "CsRbGeOSeS", "space_group": "C2/m", "property": "band gap", "method": {"name": "HSE06, without phonons or spin–orbit coupling, but for the values that name the coupling", "program": "dft", "known_error": "In our tests on 150 semiconductors to which it gave 1 to 4 eV, HSE06 missed the measured gap by 0.3 eV on average, and was up to about 1 eV too narrow in ionic ones."}, "notes": ["In our tests on 16 gaps under 4 eV, HSE06 with the coupling was 0.2 eV narrower than measured on average, and it can be 1 eV narrower in an ionic crystal.", "Coordinates of k are in the reciprocal axes of the conventional cell."], "structure": {"cell": {"a": 14.338, "b": 6.925, "c": 9.666, "beta": 129.78}, "sites": [["Cs", "4i", 0.0653, 0, 0.296], ["Rb", "4i", 0.3243, 0, 0.2162], ["Ge", "4i", 0.3936, 0, 0.8334], ["O", "4g", 0, 0.3163, 0], ["Se", "4i", 0.2124, 0, 0.7782], ["S", "4i", 0.3865, 0, 0.6042]], "relaxed_in": "r²SCAN+rVV10", "starting_structure": "a calculated one from the Open Quantum Materials Database"}, "values": {"band_gap_eV": 3.68, "gap_type": "indirect", "valence_top_at": "zone-boundary point k = (1, 0, −0.5)", "conduction_bottom_at": "Γ", "least_direct_gap_eV": 3.75, "least_direct_gap_at": "Γ", "band_gap_with_spin_orbit_eV": 3.61}, "ground_state": {"method": "r²SCAN+rVV10", "program": "dft", "energy_above_hull_meV_per_atom": 21, "band_gap_eV": 3.02, "magnetic_order": "none"}, "notes_on_the_results": {"notes": ["The gap with spin–orbit coupling is HSE06's, less the 0.07 eV that the coupling takes from the gap in r²SCAN on this structure."]}, "run_times": {"this_property": ["HSE06 single point with band energies (12 atoms, 18 k-points, bands at 5 k-points): 15 s on 16 vCPUs (AMD EPYC).", "r²SCAN single point, 2 runs (12 atoms): 12 s (30 k-points) and 24 s (120 k-points) on 4 vCPUs (AMD EPYC).", "r²SCAN single point with band energies (12 atoms, 30 k-points, bands at 62 k-points): 15 s on 16 vCPUs (Intel Xeon).", "r²SCAN single point with band energies (12 atoms, 30 k-points, bands at 18 k-points): 14 s on 4 vCPUs (AMD EPYC).", "r²SCAN+SOC single point with band energies (12 atoms, 30 k-points, with a search for the band edges over many further k-points): 13 s on 16 vCPUs (AMD EPYC).", "Together these used 15 vCPU-minutes.", "Of these, the runs added for a study of the band edges with spin–orbit coupling (methods run: r²SCAN, r²SCAN+SOC) used 11 vCPU-minutes.", "A calculation may also rest on runs that weren't added for it."]}}